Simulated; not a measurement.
{"material": "amorphous Al₈₅La₁₅ oxide", "nominal_atomic_percent": {"Al": 34.0, "La": 6.0, "O": 60.0}, "how_its_cells_were_made": "The learned potential PET-MAD-S 1.6 cooled 6 melts of about 100 atoms (starting temperature 3100 to 3700 K) at 68 to 81 K/ps, with its pressure corrected to DFT's, to 45% of their starting temperature, and then to 300 K in a few ps. VASP, in r²SCAN+rVV10 without spin, then relaxed each glass's atoms and volume at 0 K. Springs kept the hot anions from pairing. So fast a quench leaves more disorder than a real glass has, and the composition may really crystallise or unmix.", "cell": "Number 3 of 6. One cell's values scatter about the glass's.", "atoms_in_the_cell": {"Al": 34, "La": 6, "O": 60}, "structure": {"method": "A learned potential's quench, last relaxed in r²SCAN+rVV10 by our DFT code.", "cubic_cell_side_angstrom": 10.564, "positions_angstrom": {"Al": [[9.95, 4.86, 3.98], [7.72, 8.18, 6.61], [2.73, 3.75, 8.61], [1.5, 5.24, 6.2], [5.2, 7.34, 2.4], [3.84, 10.02, 1.77], [0.1, 0.11, 9.08], [3.29, 2.65, 5.27], [6.13, 9.95, 0.48], [7.05, 2.27, 9.66], [1.7, 0.3, 3.93], [10.54, 8.17, 3.38], [1.29, 5.87, 2.08], [5.66, 7.36, 9.4], [0.24, 2.63, 5.59], [9.54, 8.17, 8.46], [0.65, 5.53, 9.4], [6.04, 10.3, 8.29], [3.14, 0.38, 9.16], [6.74, 3.85, 4.28], [10.05, 2.94, 10.08], [2.77, 8.01, 4.32], [5.63, 2.83, 7.16], [10.21, 2.15, 2.49], [5.2, 4.89, 8.99], [8.61, 1.62, 7.22], [10.14, 10.31, 5.88], [5.91, 2.16, 1.94], [7.58, 6.52, 3.98], [9.41, 10.26, 0.87], [4.04, 4.59, 2.84], [8.04, 8.79, 2.63], [3.34, 6.14, 0.19], [7.92, 0.79, 3.86]], "La": [[2.46, 2.48, 0.96], [2.57, 8.1, 7.81], [4.86, 10.31, 5.17], [8.36, 5.02, 7.38], [4.83, 5.89, 5.76], [8.08, 5.07, 0.99]], "O": [[10.29, 3.14, 3.96], [3.16, 1.31, 4.18], [6.83, 1.39, 7.52], [8.69, 0.82, 5.44], [1.79, 3.45, 5.97], [3.12, 0.17, 0.36], [9.85, 8.93, 1.97], [6.39, 3.62, 8.7], [0.47, 9.45, 4.48], [7.0, 7.25, 2.42], [4.28, 10.16, 8.11], [2.87, 9.58, 3.16], [10.44, 5.42, 5.56], [8.7, 2.37, 9.05], [1.1, 3.63, 9.68], [7.16, 6.79, 5.65], [6.78, 2.23, 3.57], [9.61, 9.41, 9.71], [1.52, 7.28, 3.19], [9.99, 0.58, 7.56], [8.92, 7.68, 3.92], [6.49, 9.37, 6.8], [1.12, 1.23, 2.5], [5.86, 5.18, 3.49], [4.53, 3.18, 1.92], [5.32, 0.53, 1.82], [10.16, 5.71, 2.46], [9.42, 8.82, 6.72], [9.86, 3.31, 1.23], [2.51, 6.57, 5.65], [7.72, 9.7, 1.11], [1.56, 6.14, 0.33], [3.69, 4.61, 9.95], [6.57, 3.89, 6.02], [6.28, 8.95, 9.52], [1.67, 10.08, 8.68], [3.03, 2.09, 9.07], [0.36, 7.14, 8.61], [3.93, 4.1, 4.55], [4.98, 8.73, 1.34], [3.04, 9.07, 5.75], [4.24, 4.04, 7.56], [3.87, 7.42, 9.71], [6.19, 0.76, 9.85], [8.99, 0.9, 2.46], [7.12, 9.81, 3.78], [7.03, 2.89, 0.77], [1.81, 5.22, 7.96], [10.43, 1.08, 10.54], [8.08, 7.26, 8.14], [5.43, 6.36, 7.94], [6.19, 5.89, 10.28], [8.2, 4.84, 3.92], [9.49, 4.93, 9.62], [0.82, 1.01, 5.41], [2.24, 4.47, 2.45], [4.55, 1.86, 6.2], [4.52, 7.62, 4.0], [9.47, 3.08, 6.63], [4.09, 6.12, 1.78]]}}, "density": {"method": "The volume that VASP's r²SCAN+rVV10 gave after the learned potential's quench.", "known_error": "It was 4% from the measured density (root mean square) in 45 oxide glasses and dense films.", "g_per_cm3": 3.82}, "thermal_conductivity": {"method": "Calculated by the harmonic theory of Allen and Feldman, in r²SCAN+rVV10 without spin, by our plane-wave PAW DFT code. That relaxed the cell's atoms again at its volume, to 0.003 eV/Å, and found its force constants by perturbation theory, at 500 eV and Γ. They were interpolated to 4×4×4 wavevectors, with the long-ranged forces of the Born charges. A mode's diffusivity sums its couplings to the others by the heat flux, and we gave that sum's delta function a Gaussian's standard deviation of 1.4 meV, which is four spacings of the lower half of the modes. The modes have Bose–Einstein statistics, and the structure is frozen at every temperature. Anharmonicity, the long free paths of sound waves, any electrons' heat and a film's interfaces are left out.", "known_error": "It usually reads low, and it failed its check on films. For about 55 bulk oxide glasses at room temperature, it gave a median 0.8 of the measured value, and 0.65 to 1.1 for eight in ten. About a quarter of those were measured as diffusivities, which we multiplied by our own heat capacities. For 19 oxide and nitride films the median was 0.8 too, but that range was 0.5 to 1.6, and it predicted the changes between one laboratory's films no better than assuming none. In–Zn and In–Ga–Zn oxides read 0.45 to 0.75, and no oxide of Hf or Zr could be checked. Other temperatures are nearly unchecked, and the cold values can be much lower still, as Si₃N₄'s was at 100 K.", "at_300_k_w_per_m_k": 1.22, "along_x_y_and_z_at_300_k_w_per_m_k": [1.23, 1.24, 1.19], "by_temperature_w_per_m_k": {"100 K": 0.485, "150 K": 0.752, "200 K": 0.957, "250 K": 1.11, "300 K": 1.22, "400 K": 1.36, "500 K": 1.44, "600 K": 1.49}}, "dielectric_response": {"method": "Perturbation theory in r²SCAN+rVV10 by our DFT code, on a shifted 2×2×2 mesh, with the ions' part from the harmonic modes at Γ. One soft mode can dominate that part in a cell.", "known_error": "These weren't themselves checked against measurements. In 356 oxide cells both constants were a median 2% above those of a method in VASP, whose static constant erred by about 25% against measured oxides. That one was 1.6 to 1.8 times too high for five of nine films with much La or Zr, and only 0.4 to 0.6 of the four highest measured constants, those of Nb₂O₅, SrTa₂O₆, LaLuO₃ and a bismuth borate.", "electronic_dielectric_constant": 3.06, "static_dielectric_constant": 11.5, "mean_born_charges_e": {"Al": 2.74, "La": 3.94, "O": -1.95}}, "run_times": ["r²SCAN+rVV10 relaxation, perturbation theory with a field and Allen–Feldman sums in our DFT code (100 atoms): 353 s on 16 vCPUs (AMD EPYC)."]}